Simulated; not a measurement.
{"formula": "Rb2MgF4", "space_group": "I4/mmm", "property": "lattice thermal conductivity", "of": {"temperature_K": 600}, "method": {"name": "the phonons' Boltzmann equation with three-phonon, four-phonon and isotope scattering, and wave-like tunnelling between branches, on forces from r²SCAN", "program": "The DFT code, phono3py 4.13 and FourPhonon 1.3, with our own scripts for the force constants", "known_error": "In our tests near 300 K, some in PBEsol, crystals that were too anharmonic for this method or had imaginary modes came out at 0.3 to 4 times the measured value."}, "notes": ["The crystal is taken as perfectly ordered, and any mixing of its elements on one kind of site, as in a solid solution, would usually lower the conductivity, and greatly if their masses differ widely.", "An element's sites are numbered in the order in which the structure lists them.", "Wavevectors q are in the reciprocal axes of the conventional cell.", "The remaining notes are on the crystal's structure and ground state.", "The gap of a halide in r²SCAN is typically 25 to 35% too narrow, by our tests."], "caution": "Some of these results are doubtful; see the notes after them.", "structure": {"cell": {"a": 4.052, "c": 13.791}, "sites": [["Rb", "4e", 0, 0, 0.3513], ["Mg", "2a", 0, 0, 0], ["F", "4c", 0, 0.5, 0], ["F", "4e", 0, 0, 0.1446]], "relaxed_in": "r²SCAN", "starting_structure": "a calculated one from the Materials Project"}, "values": {"conductivity_W_per_m_K": null}, "ground_state": {"method": "r²SCAN", "program": "dft", "energy_above_hull_meV_per_atom": 0, "magnetic_order": "none"}, "notes_on_the_results": {"notes": ["The conductivity isn't settled, since in displacements as large as thermal motion's at 600 K the cubic forces are 30.3% of the harmonic ones, and we trust force constants of the lattice at rest only up to 30%. The fitted force constants give no imaginary phonon.", "Its phonons' widths are on average 8.1% of their frequencies, where we trust this perturbation theory only up to 8%. The solution itself came to 1.74 W/(m K), as a mean over directions. That and the figures below may be far off, and count as no values. In our tests, crystals that were too anharmonic mostly came out at 0.4 to 0.9 times their measured conductivities, but CuI at 4 times. The force constants were fitted to the forces in 98 randomly displaced supercells, with Born charges found by perturbation theory with r²SCAN.", "By direction, the solution came to 2.03 W/(m K) in the plane of a and b, and 1.16 along c.", "The heat capacity is 2.49 MJ/(m³ K). In displacements as large as classical thermal motion's, the cubic forces are 30% of the harmonic ones. The strongest bonds set that figure, which says little of a loosely held atom. Over all the modes, most of which carry little heat, the phonons' widths are on average 8.1% of their frequencies. Four-phonon collisions make 18% of the scattering of those that carry the heat.", "Half of the heat is carried by phonons below 46 cm⁻¹, and nine tenths below 297, in a spectrum that reaches 510. Half is carried by free paths of over 8.6 nm, in modes that hold 0.99% of the heat capacity. Half is carried by phonons that are faster than 2.3 km/s, and half by those that live longer than 3.2 ps. These medians follow whichever modes still carry the heat, so more scattering can raise them.", "By frequency, in steps of 50 cm⁻¹ from zero, the shares of the heat are 53, 22, 3, 4, 3, 6, 4 and 3%, with 2% above 400. By branch, counted from the lowest at each wavevector, the first 6 carry 31, 22, 18, 1, 3 and 1%, and the other 15 together 23%.", "These are the 8 modes with the largest shares of the heat on this mesh of 1,690 wavevectors, each with its number of equivalent wavevectors, its frequency, speed and lifetime, and their joint share: branch 1 at q = (1/13, 0, 0), ×4, 12 cm⁻¹, 2.0 km/s, 80 ps, 4.2%; branch 3 at q = (1/13, 0, 1/5), ×8, 33 cm⁻¹, 4.2 km/s, 12 ps, 4.0%; branch 3 at q = (1/13, 0, 0), ×4, 30 cm⁻¹, 4.5 km/s, 12 ps, 3.0%; branch 2 at q = (0, 0, 1/5), ×2, 9 cm⁻¹, 1.8 km/s, 220 ps, 3.0%; branch 1 at q = (0, 0, 1/5), ×2, 9 cm⁻¹, 1.8 km/s, 220 ps, 3.0%; branch 2 at q = (1/13, 0, 1/5), ×8, 22 cm⁻¹, 2.9 km/s, 13 ps, 2.1%; branch 2 at q = (1/13, 0, 0), ×4, 20 cm⁻¹, 3.0 km/s, 14 ps, 1.6%; branch 1 at q = (1/13, 0, 1/5), ×8, 21 cm⁻¹, 2.8 km/s, 10 ps, 1.5%. The modes nearest Γ also stand for the longer waves that the mesh misses, so their shares, and those of the lowest frequencies, depend on the mesh. The four-phonon rates are sampled at random, so the lifetime and share of a mode that is scattered mostly that way can be far off.", "It would be 20% higher without four-phonon scattering, the same with one isotope of each element, and 1% lower by relaxation times, which treat every collision as resisting the flow. Tunnelling between modes gives 18% of it, or 0.31 W/(m K), which is left out of the shares of the heat above. Our own correction for the longest sound waves, which phono3py's mesh samples poorly, gives 9% of the conductivity. In grains of 100 nm, whose walls scatter every phonon, it is 1.46 W/(m K), or 84% as much. That includes 0.31 W/(m K) of tunnelling, which was calculated again with the walls' scattering added to the modes' widths. Of the heat in those grains, tunnelling aside, half is carried below 62 cm⁻¹ and nine tenths below 308, and the lowest three branches carry 65%. With tunnelling, the conductivity within such a grain is 1.78 W/(m K) along a, 1.78 along b and 0.82 along c. Tunnelling isn't calculated again for the mean values without four-phonon scattering and with one isotope of each element, but is held at 0.31 W/(m K).", "By the fitted force constants, the lowest optical mode at Γ is 83 cm⁻¹, moving the atoms mostly perpendicular to c, with 96% of its kinetic energy on Rb; and the lowest mode of the waves that double the cell, at the zone-boundary point q = (0, 0, 1), is 30 cm⁻¹, moving the atoms mostly perpendicular to c, with 61% of its kinetic energy on Rb and 29% on F (15% on F1 and 14% on F2). Under 40 cm⁻¹ the fit can be off by tens of cm⁻¹, and can hide a weak instability. A mode can be low because its atoms are heavy, so these shares needn't show which atom is held most loosely.", "At 600 K its phonons are strongly damped. Heat then also shifts their frequencies, which is left out, and can change the value by a third or more.", "A separate calculation of its harmonic spectrum, by frozen waves, found no imaginary mode at its own wavevectors."]}, "run_times": {"this_property": ["Drawing of randomly displaced supercells: 1 s on 4 vCPUs (Intel Xeon).", "r²SCAN single point, 102 runs: from 5 s (21 atoms, 12 k-points) to 24 s (35 atoms, 12 k-points) on 4 vCPUs (AMD EPYC), summing to 19 min.", "r²SCAN DFPT permittivity and Born charges with their ground state (7 atoms, 72 k-points, further k-points of its own for the field's response): 11 s on 4 vCPUs (AMD EPYC).", "phono3py and FourPhonon, phonon Boltzmann transport with three-phonon scattering and randomly sampled four-phonon processes, after a fit of force constants to given forces (7 atoms, 1,690 three-phonon q-points): 4.1 min on 16 vCPUs (Intel Xeon).", "Together these used 2.4 vCPU-hours."]}}